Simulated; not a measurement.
{"step": "cyclo[C(CCH)CCHCHCH]* → cyclo[C(CC)CCHCHCH]* + H*", "face": "IrAl(110)", "about": "Part of a network of reactions for the thermal atomic layer deposition of IrAl on itself. The slab was cut from the crystal at rev-vdW-DF2's lattice (a = 3.006 Å), and is 6.5 Å thick, with its lowest 50% of atoms held and Al and Ir outermost. In rev-vdW-DF2 it had the lowest surface energy, by only 1 to 3%, of 8 endings of 5 low-index faces that aren't polar, each in its smallest cell, at chemical potentials midway between those of the film's equilibria with its two neighbouring solids. In rev-vdW-DF2's tests of this slab with Cl, CO and an adatom, a finer k-mesh than the energies' moved an energy of adsorption by up to 0.04 eV (2.2%), a wider cell (where the site was the same) by 0.02 eV (1.0%), and more held layers by 0.08 eV (4.1%), where the percentages are of those energies' mean size.", "method": "Plane-wave PAW DFT in our DFT code. rev-vdW-DF2 made the structures and vibrations, from starts that learned potentials proposed, and r²SCAN+rVV10, optB88-vdW and RPBE are single points on those structures. optB88-vdW is close kin to rev-vdW-DF2, so their agreement shows little, and RPBE has no dispersion, so it binds large fragments too weakly. A star marks what is adsorbed. Each fragment is alone in its cell on a clean face, where a film that grows is crowded and rough. Energies are electronic, with no zero-point energy unless they say so. The slab is Al32Ir32, with its lowest 32 atoms held, in a cell of 1.02 nm² by 25 Å, with a dipole correction. Its k-mesh is 2×2 shifted for structures and 3×3 for energies, which are extrapolated from a Gaussian smearing of 0.2 eV. Each energy had a search for lower electronic states. rev-vdW-DF2's also tested for a magnet, and the other methods have spin only where it found one. Wavenumbers are with the slab held still, so by the reduced mass the stretch of a bond to one of its atoms is too low, by up to about half where that atom is much the lighter. Reactants and products are each at their lowest found, and apart, from runs that aren't among those timed here. Atoms count as bonded within 1.22 times the sum of their covalent radii plus 0.1 Å, and hollows of different stacking aren't told apart.", "search": "The learned potential PET-MAD began 18 scans and 40 guesses with the bonds half made, and refined the lowest, which it also tried at 24 other places. Another learned potential climbed from 32 copies of the lowest tops. DFT tried 3 of the lowest paths, and a lower one may exist. Moves between sites and conformers are taken to be faster than the step. One calculator jumped between all these structures, which is the likely cause of any warning on its trajectory's energy.", "known_errors": ["Against 15 barriers of small molecules on Ru, Rh, Ir and NiAl, derived from measurements (three are those of functionals that match molecular beams, one of them RPBE), the mean absolute error was 0.41 eV (46% of the mean size) in rev-vdW-DF2, 0.50 (55%) in r²SCAN+rVV10, 0.35 (39%) in optB88-vdW and 0.16 (18%) in RPBE. On average rev-vdW-DF2 put the 7 from the gas 0.56 eV (77%) too low, the 5 splittings on the surface 0.29 eV (31%) too low and the 3 recombinations 0.28 eV (22%) too high. In rev-vdW-DF2, 29 differences between them of over 0.2 eV (0.87 on average) were 58% off, and 86% had the right sign. So rev-vdW-DF2 missed our pass mark (0.2 eV and 25%, with differences under 50% off and 85% right in sign). RPBE met it. Trends between faces are barely tested. No measured case had a halogen, a precursor or a large ligand, or was on Mo or a silicide.", "A random 162 steps were searched again on PET-MAD alone, about three times as hard and from another seed. In rev-vdW-DF2 its top was over 0.1 eV lower (about 14% of a typical barrier) in 24, and that much higher in 11. Only 10 of the lower ones were converged saddles that lead to the products, and those were at most 0.5 eV lower.", "As a test of the program alone, VASP made r²SCAN+rVV10 single points on the same structures for 1099 steps of smaller fragments without spin. Its barriers differed from our DFT code's by a mean 0.004 eV (0.6% of their mean size), and by at most 0.03."], "outcome": "The top is a saddle that was converged on DFT's forces, with a negative curvature along its mode. DFT relaxations from its two sides gave the structures before and after it. Those could stop at 0.05 eV/Å, so either may be a shelf and no true minimum.", "top_above_the_reactants_eV": {"rev-vdW-DF2": 1.35, "r²SCAN+rVV10": 1.37, "optB88-vdW": 1.43, "RPBE": 1.53, "range": "0.18 eV, 13% of their mean size (0.08 eV without RPBE)"}, "reaction_energy_eV": {"rev-vdW-DF2": 0.35, "r²SCAN+rVV10": 0.3, "optB88-vdW": 0.39, "RPBE": 0.51, "range": "0.21 eV, 54% of their mean size (0.09 eV without RPBE)", "signs": "agree"}, "rates": {"about": "By transition-state theory, at kT/h over the highest in free energy of the top and the two sides, with no tunnelling, diffusion or count of equivalent paths. Where two fragments meet, a constant is per site, and is to be multiplied by both coverages. The adsorbate's atoms vibrate harmonically on a rigid slab, with imaginary modes and those under 50 cm⁻¹ raised to that, which understates the entropy of what is loosely bound.", "°C": [200, 300, 400], "forward": {"rev-vdW-DF2_zero_point_change_to_the_top_eV": -0.17, "rev-vdW-DF2_prefactor_over_the_top_at_300_°C_per_s": "9.7e+12", "log10_rate_constant_per_s": {"rev-vdW-DF2": [0.2, 2.5, 4.2], "r²SCAN+rVV10": [0.1, 2.4, 4.1], "optB88-vdW": [-0.6, 1.9, 3.6], "RPBE": [-1.6, 1.0, 2.9], "range": [1.8, 1.5, 1.3], "range_without_RPBE": [0.8, 0.6, 0.6]}}, "backward": {"rev-vdW-DF2_zero_point_change_to_the_top_eV": -0.03, "rev-vdW-DF2_prefactor_over_the_top_at_300_°C_per_s": "3.6e+12", "log10_rate_constant_per_s": {"rev-vdW-DF2": [2.1, 4.0, 5.3], "r²SCAN+rVV10": [1.6, 3.5, 4.8], "optB88-vdW": [1.7, 3.6, 5.0], "RPBE": [2.0, 3.9, 5.2], "range": [0.5, 0.5, 0.5], "range_without_RPBE": [0.5, 0.5, 0.5]}}}, "in_rev-vdW-DF2": {"apart": {"cyclo[C(CCH)CCHCHCH]*": "C to 2 Al and 1 Ir (×2); C to 1 Ir; C to 1 Al and 1 Ir; C to 1 Al", "cyclo[C(CC)CCHCHCH]*": "C to 1 Al and 2 Ir; C to 1 Al and 1 Ir (×2); C to 1 Al; C to 1 Ir", "H*": "H to 1 Ir"}, "along_the_path": {"before": {"eV_against_the_top_on_the_structures_mesh": -1.16, "parting_C1–H2_Å": 1.1, "bonded": "C to 1 Al and 1 Ir (×3); C to 1 Al; C to 1 Ir"}, "top": {"eV_against_the_top_on_the_structures_mesh": 0.0, "parting_C1–H2_Å": 1.43, "bonded": "C to 1 Al and 2 Ir; H to 1 Ir; C to 1 Al and 1 Ir (×2); C to 1 Al; C to 1 Ir"}, "after": {"eV_against_the_top_on_the_structures_mesh": -0.68, "parting_C1–H2_Å": 2.49, "bonded": "C to 1 Al and 2 Ir; H to 1 Ir; C to 1 Al and 1 Ir (×2); C to 1 Al; C to 1 Ir"}}, "at_the_top": {"bonds_to_the_slab_Å": {"C1–Ir(s)": [2.02, 2.27], "C1–Al(s)": [2.13], "H2–Ir(s)": [1.74], "C3–Ir(s)": [2.24], "C3–Al(s)": [2.44], "C4–Al(s)": [2.37], "C5–Ir(s)": [2.06], "C5–Al(s)": [2.29], "C6–Ir(s)": [2.3]}, "own_bonds_Å": {"C1–C3": 1.31, "C3–C4": 1.44, "C4–C5": 1.44, "C5–C6": 1.49, "C6–C8": 1.46, "C4–C10": 1.46, "C8–C10": 1.37}, "bader_charge_e": -1.37, "bader_charges_e": {"C1": -0.56, "C3": -0.31, "C4": -0.12, "C5": -0.36, "C6": -0.12, "C8": -0.05, "C10": -0.04}, "work_function_eV": {"clean": 5.22, "with_it": 4.64}, "d_band_centre_of_the_bonded_atoms_when_clean_eV": -1.69, "largest_move_of_a_slab_atom_Å": 0.31, "wavenumbers_cm-1": "932i 112 159 211 230 252 318 345 381 429 493 538 585 608 630 716 756 809 871 917 1017 1023 1073 1175 1217 1237 1338 1456 1676 1751 3035 3113 3135", "structure_Å": "C1 0.00 0.00 1.20; H2 -0.10 1.35 1.65; C3 -0.34 -1.21 1.55; C4 -0.19 -2.56 2.04; C5 0.80 -3.45 1.50; C6 0.43 -4.80 2.00; H7 1.23 -5.46 2.37; C8 -0.74 -4.63 2.85; H9 -1.21 -5.43 3.42; C10 -1.11 -3.31 2.87; H11 -1.96 -2.88 3.39; Al(s) 1.35 -0.90 -0.18; Ir(s) 0.17 1.57 -0.06; Ir(s) -1.64 -0.70 -0.20; Al(s) -0.74 -3.23 -0.16; Ir(s) 2.03 -3.35 -0.15; Ir(s) 0.30 -5.65 -0.13"}}, "run_times": ["a search for a fragment's poses with the learned potential PET-MAD (75 atoms): 747 s on 16 vCPUs (Intel Xeon).", "a search for a step's saddles with the learned potential PET-MAD (75 atoms): 309 s on 16 vCPUs (AMD EPYC).", "rev-vdW-DF2 search for a saddle and its ends in our DFT code, with the learned potential PET-MAD choosing the steps (75 atoms): 1,787 s on 16 vCPUs (Intel Xeon).", "rev-vdW-DF2 relaxation of a slab in our DFT code (64 atoms): 18 s on 16 vCPUs (AMD EPYC).", "rev-vdW-DF2 single point on a slab in our DFT code, with a search for lower electronic states, 3 runs (64 to 75 atoms): 13 to 258 s each on 16 vCPUs (AMD EPYC, Intel Xeon).", "r²SCAN+rVV10 single point on a slab in our DFT code, with a search for lower electronic states, 2 runs (64 to 75 atoms): 79 to 377 s each on 16 vCPUs (AMD EPYC, Intel Xeon).", "optB88-vdW single point on a slab in our DFT code, with a search for lower electronic states, 2 runs (64 to 75 atoms): 30 to 57 s each on 16 vCPUs (AMD EPYC, Intel Xeon).", "RPBE single point on a slab in our DFT code, with a search for lower electronic states, 2 runs (64 to 75 atoms): 19 to 24 s each on 16 vCPUs (AMD EPYC).", "searches for saddles and their ends with a learned potential, and not DFT (75 atoms): 17 s on one shared H100.", "rev-vdW-DF2 force constants of an adsorbate by finite differences in our DFT code, 2 runs (75 atoms): 870 to 1,042 s each on 16 vCPUs (Intel Xeon)."]}